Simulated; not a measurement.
{"step": "CH3N(CH)NH2* → CH3NCH* + NH2*", "face": "Ru(0001)", "about": "Part of a network of reactions for the thermal atomic layer deposition of Ru on itself. The slab was cut from the crystal at rev-vdW-DF2's lattice (a = 2.711, c = 4.276 Å), and is 6.4 Å thick, with its lowest 50% of atoms held. In rev-vdW-DF2's tests of this slab with Cl, CO and an adatom, a finer k-mesh than the energies' moved an energy of adsorption by up to 0.01 eV (0.5%), a wider cell (where the site was the same) by 0.01 eV (0.6%), and more held layers by 0.07 eV (3.3%), where the percentages are of those energies' mean size.", "method": "Plane-wave PAW DFT in our DFT code. rev-vdW-DF2 made the structures and vibrations, from starts that learned potentials proposed, and r²SCAN+rVV10, optB88-vdW and RPBE are single points on those structures. optB88-vdW is close kin to rev-vdW-DF2, so their agreement shows little, and RPBE has no dispersion, so it binds large fragments too weakly. A star marks what is adsorbed. Each fragment is alone in its cell on a clean face, where a film that grows is crowded and rough. Energies are electronic, with no zero-point energy unless they say so. The slab is Ru64, with its lowest 32 atoms held, in a cell of 1.02 nm² by 25 Å, with a dipole correction. Its k-mesh is 2×2 shifted for structures and 3×3 shifted for energies, which are extrapolated from a Gaussian smearing of 0.2 eV. Each energy had a search for lower electronic states. rev-vdW-DF2's also tested for a magnet, and the other methods have spin only where it found one. Wavenumbers are with the slab held still, so by the reduced mass the stretch of a bond to one of its atoms is too low, by up to about half where that atom is much the lighter. Reactants and products are each at their lowest found, and apart, from runs that aren't among those timed here. Atoms count as bonded within 1.22 times the sum of their covalent radii plus 0.1 Å, and hollows of different stacking aren't told apart.", "search": "The learned potential PET-MAD began 18 scans and 40 guesses with the bonds half made, and refined the lowest, which it also tried at 24 other places. Another learned potential climbed from 32 copies of the lowest tops. DFT tried 4 of the lowest paths, and a lower one may exist. Moves between sites and conformers are taken to be faster than the step. One calculator jumped between all these structures, which is the likely cause of any warning on its trajectory's energy.", "known_errors": ["Against 15 barriers of small molecules on Ru, Rh, Ir and NiAl, derived from measurements (three are those of functionals that match molecular beams, one of them RPBE), the mean absolute error was 0.41 eV (46% of the mean size) in rev-vdW-DF2, 0.50 (55%) in r²SCAN+rVV10, 0.35 (39%) in optB88-vdW and 0.16 (18%) in RPBE. On average rev-vdW-DF2 put the 7 from the gas 0.56 eV (77%) too low, the 5 splittings on the surface 0.29 eV (31%) too low and the 3 recombinations 0.28 eV (22%) too high. In rev-vdW-DF2, 29 differences between them of over 0.2 eV (0.87 on average) were 58% off, and 86% had the right sign. So rev-vdW-DF2 missed our pass mark (0.2 eV and 25%, with differences under 50% off and 85% right in sign). RPBE met it. Trends between faces are barely tested. No measured case had a halogen, a precursor or a large ligand, or was on Mo or a silicide.", "A random 162 steps were searched again on PET-MAD alone, about three times as hard and from another seed. In rev-vdW-DF2 its top was over 0.1 eV lower (about 14% of a typical barrier) in 24, and that much higher in 11. Only 10 of the lower ones were converged saddles that lead to the products, and those were at most 0.5 eV lower.", "As a test of the program alone, VASP made r²SCAN+rVV10 single points on the same structures for 1099 steps of smaller fragments without spin. Its barriers differed from our DFT code's by a mean 0.004 eV (0.6% of their mean size), and by at most 0.03."], "outcome": "The top is a saddle that was converged on DFT's forces, with a negative curvature along its mode. DFT relaxations from its two sides gave the structures before and after it. Those could stop at 0.05 eV/Å, so either may be a shelf and no true minimum.", "top_above_the_reactants_eV": {"rev-vdW-DF2": 0.22, "r²SCAN+rVV10": 0.29, "optB88-vdW": 0.17, "RPBE": 0.19, "range": "0.12 eV, 55% of their mean size (0.12 eV without RPBE)"}, "reaction_energy_eV": {"rev-vdW-DF2": -1.66, "r²SCAN+rVV10": -1.76, "optB88-vdW": -1.67, "RPBE": -1.69, "range": "0.10 eV, 6% of their mean size (0.10 eV without RPBE)", "signs": "agree"}, "rates": {"about": "By transition-state theory, at kT/h over the highest in free energy of the top and the two sides, with no tunnelling, diffusion or count of equivalent paths. Where two fragments meet, a constant is per site, and is to be multiplied by both coverages. The adsorbate's atoms vibrate harmonically on a rigid slab, with imaginary modes and those under 50 cm⁻¹ raised to that, which understates the entropy of what is loosely bound.", "°C": [200, 300, 400], "forward": {"rev-vdW-DF2_zero_point_change_to_the_top_eV": -0.08, "rev-vdW-DF2_prefactor_over_the_top_at_300_°C_per_s": "1.3e+13", "log10_rate_constant_per_s": {"rev-vdW-DF2": [11.5, 11.9, 12.1], "r²SCAN+rVV10": [10.7, 11.2, 11.6], "optB88-vdW": [12.0, 12.2, 12.4], "RPBE": [11.8, 12.1, 12.3], "range": [1.3, 1.0, 0.8], "range_without_RPBE": [1.3, 1.0, 0.8]}}, "backward": {"rev-vdW-DF2_zero_point_change_to_the_top_eV": -0.01, "rev-vdW-DF2_prefactor_over_the_top_at_300_°C_per_s": "3.0e+12", "log10_rate_constant_per_s": {"rev-vdW-DF2": [-7.4, -3.9, -1.5], "r²SCAN+rVV10": [-9.3, -5.5, -2.8], "optB88-vdW": [-7.1, -3.7, -1.3], "RPBE": [-7.5, -4.0, -1.6], "range": [2.2, 1.8, 1.5], "range_without_RPBE": [2.2, 1.8, 1.5]}}}, "in_rev-vdW-DF2": {"apart": {"CH3N(CH)NH2*": "C to 2 Ru; N to 1 Ru (×2)", "CH3NCH*": "C to 2 Ru; N to 2 Ru", "NH2*": "N to 2 Ru"}, "along_the_path": {"before": {"eV_against_the_top_on_the_structures_mesh": -0.22, "parting_N3–N8_Å": 1.49, "bonded": "C to 2 Ru; N to 1 Ru (×2)"}, "top": {"eV_against_the_top_on_the_structures_mesh": 0.0, "parting_N3–N8_Å": 1.86, "bonded": "C to 2 Ru; N to 1 Ru (×2)"}, "after": {"eV_against_the_top_on_the_structures_mesh": -1.83, "parting_N3–N8_Å": 4.7, "bonded": "C to 2 Ru; N to 2 Ru (×2)"}}, "at_the_top": {"bonds_to_the_slab_Å": {"C1–Ru(s)": [2.07, 2.19], "N3–Ru(s)": [2.09], "N8–Ru(s)": [2.09]}, "own_bonds_Å": {"C1–N3": 1.41, "N3–C4": 1.47}, "bader_charge_e": -0.44, "bader_charges_e": {"C1": 0.02, "N3": -0.82, "C4": 0.31, "N8": -0.8}, "work_function_eV": {"clean": 5.3, "with_it": 4.12}, "d_band_centre_of_the_bonded_atoms_when_clean_eV": -1.46, "largest_move_of_a_slab_atom_Å": 0.11, "wavenumbers_cm-1": "398i 134 141 179 230 264 306 377 431 471 584 609 683 822 866 882 1058 1086 1132 1207 1375 1417 1429 1445 2897 2920 3002 3029 3291 3414", "structure_Å": "C1 0.00 0.00 1.66; H2 -0.05 -0.66 2.55; N3 0.11 1.37 1.94; C4 -0.51 1.90 3.17; H5 -0.12 1.36 4.05; H6 -1.59 1.75 3.10; H7 -0.31 2.97 3.25; N8 1.91 1.81 2.08; H9 1.93 2.66 2.66; H10 2.27 1.01 2.61; Ru(s) -1.50 -0.33 0.11; Ru(s) 1.19 -0.41 0.01; Ru(s) -0.18 2.05 -0.01; Ru(s) 2.49 2.00 0.08"}}, "run_times": ["a search for a fragment's poses with the learned potential PET-MAD (74 atoms): 455 s on 16 vCPUs (AMD EPYC).", "a search for a step's saddles with the learned potential PET-MAD (74 atoms): 1,103 s on 16 vCPUs (AMD EPYC).", "rev-vdW-DF2 search for a saddle and its ends in our DFT code, with the learned potential PET-MAD choosing the steps, 2 runs (74 atoms): 592 to 931 s each on 16 vCPUs (AMD EPYC).", "rev-vdW-DF2 relaxation of a slab in our DFT code (64 atoms): 29 s on 16 vCPUs (AMD EPYC).", "rev-vdW-DF2 single point on a slab in our DFT code, with a search for lower electronic states, 3 runs (64 to 74 atoms): 18 to 380 s each on 16 vCPUs (AMD EPYC).", "r²SCAN+rVV10 single point on a slab in our DFT code, with a search for lower electronic states, 2 runs (64 to 74 atoms): 115 to 171 s each on 16 vCPUs (AMD EPYC).", "optB88-vdW single point on a slab in our DFT code, with a search for lower electronic states, 2 runs (64 to 74 atoms): 35 to 66 s each on 16 vCPUs (AMD EPYC).", "RPBE single point on a slab in our DFT code, with a search for lower electronic states, 2 runs (64 to 74 atoms): 31 to 50 s each on 16 vCPUs (AMD EPYC).", "searches for saddles and their ends with a learned potential, and not DFT (74 atoms): 11 s on one shared H100.", "rev-vdW-DF2 force constants of an adsorbate by finite differences in our DFT code, 2 runs (74 atoms): 486 to 601 s each on 16 vCPUs (AMD EPYC)."]}